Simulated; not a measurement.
{"formula": "MgTi5", "space_group": "Cm", "property": "Bader charges", "method": {"name": "r²SCAN, with Bader's analysis of the density", "program": "our DFT code", "known_error": "In our tests on over 100 crystals, our DFT code's and VASP's mean charges of an element differed by 0.01 e in the median, and by about 0.3 e at most, in perchlorates, where our DFT code's match a calculation with all the electrons."}, "notes": ["Sites are numbered by element in the order of the structure's list, and are given only where an element's atoms differ by 0.05 e or more.", "A Bader charge is not an oxidation state: in a salt it's usually smaller, and in an alloy it also counts how the atoms share the space.", "Our own script averages the atoms' charges, and gives any maximum of the density on a bond between two like atoms of a non-metal or metalloid to those atoms.", "Electrons between the atoms, as in an electride, count as an atom's unless the density has a maximum there."], "caution": "The crystal's structure or ground state is in some doubt; see the notes after the results.", "values": {"mean_charges_e": {"Mg": 1.39, "Ti": -0.28}, "charges_of_unlike_sites_e": {"Ti1": -0.18, "Ti2": -0.18, "Ti3": -0.3, "Ti4": -0.21, "Ti5": -0.53}, "mean_basin_volumes_Å3": {"Mg": 6.8, "Ti": 20.3}}, "structure": {"cell": {"a": 11.008, "b": 2.856, "c": 7.078, "beta": 103.65}, "sites": [["Mg", "2a", 0, 0, 0], ["Ti", "2a", 0.0709, 0, 0.6232], ["Ti", "2a", 0.3293, 0, 0.6655], ["Ti", "2a", 0.3999, 0, 0.3133], ["Ti", "2a", 0.6782, 0, 0.3414], ["Ti", "2a", 0.7341, 0, 0.9669]], "relaxed_in": "r²SCAN", "starting_structure": "a calculated one from the Alexandria database"}, "ground_state": {"method": "r²SCAN", "program": "our DFT code", "energy_above_hull_meV_per_atom": 96, "magnetic_order": "antiferromagnetic"}, "notes_on_the_results": {"notes": ["The remaining notes are on the crystal's structure and ground state.", "Another structure of this formula, one from the Materials Project in space group P-6m2, lies 23 meV per atom below the crystal.", "DFT often gives a metal weak moments that the real one lacks, so this one's may not be real."]}, "run_times": {"this_property": ["Our DFT code, r²SCAN single point with Bader charges (12 atoms, 480 k-points, spin-polarised): 2.4 min on 16 vCPUs (Intel Xeon)."]}}